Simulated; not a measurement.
{"material": "amorphous Sb₃₆Te₃₈Se₂₆", "family": "infrared chalcogenide glasses", "design": {"base": "Sb", "second": "Se", "second_percent": 26, "third": "Te", "third_percent": 38, "fourth": null, "fourth_percent": 0}, "nominal_atomic_percent": {"Sb": 36.0, "Se": 26.0, "Te": 38.0}, "method": "A learned potential (a NEP) cooled 6 melts of about 100 atoms (starting temperature 1200 K) at 0.7 to 2.1 K/ps, under 0.3 GPa, and another, PET-MAD, annealed them. r²SCAN+rVV10 then relaxed each glass's atoms and volume at 0 K. The melts were cooled under a load, which was chosen to bring six trial glasses near their measured densities. So fast a quench leaves more disorder than a real glass has, and the composition may really crystallise or unmix. The cells were relaxed in r²SCAN+rVV10 at one k-point, without spin, first by VASP and then more tightly by our DFT code, which moved a cell's atoms by up to 1.09 Å. The density, the neighbours, the spectrum and HSE06's levels are our DFT code's, of the cells as it left them. The moduli, the formation energy and any dielectric constant are VASP's, of the cells as VASP had left them. A cell counts as relaxed if no force is over 0.15 eV/Å. A learned potential proposes how the ions follow a strain or a field, and directions in which it slides are pinned. That can leave one cell's modulus a fifth too high. The moduli are Voigt's averages, an upper bound. Neighbours are counted within 0.4 Å of the sum of their covalent radii but not across four-membered rings, and their means are over the atoms. The mean bond length averages each kind of bond's median. The formation energy is from the elements' crystals and molecules, whose runs had their own cutoff and k-meshes, with no correction. The electrons' responses are plain r²SCAN's. The spectrum is our DFT code's, of independent electrons on a 2×2×2 mesh, with the empty bands raised by HSE06's shift. Tauc's line is fitted where α is 100,000 to 400,000 per cm. The index is at 1550 nm, from that spectrum alone. The index leaves out the defects' absorption, below the Tauc gap or under 0.25 eV in r²SCAN. From that cut up to the foot of the range of Tauc's fit, or to 0.2 eV above the cut if that is higher, ε₂ is capped by a curve of Tauc's form, (1 − cut/E)², which is scaled to meet the spectrum there, so that ε₂ falls to zero with no step. That shape is a choice. The index's standard error holds the cut and the cap still. A nearly gapless cell's index can be a fifth from the others'. The gap between a cell's HSE06 levels is left out where its gap at Γ in r²SCAN+rVV10 is under 0.25 eV, as such a cell may have a lower state with spin. In plain r²SCAN the mean gap of the cells whose HSE06 gaps are given is 0.67 eV at Γ, but 0.54 eV on the spectrum's mesh, so a gap at Γ can overstate a cell's band gap.", "check_against_measurements": {"summary": "Against measurements on chalcogenide films and glasses, this method's mean error, and its root-mean-square error in a change, were: density 3% low and 4% (32 cases, and 1 with no value); Young's modulus 14% low and 20% (32 cases); index 7% high and 11% (18 cases); dielectric constant κ 4% high and 24% (8 cases, and 2 with no value); Tauc gap 22% low and 29% (27 cases). Over amorphous materials of all sorts, they were 1% high and 2% for 50 bond lengths, and 1% high and 13% for 53 coordination numbers. Between like materials the Tauc gap did no better than predicting no change. There were too few cases to judge dielectric constant κ. No formation energy or thermal conductivity was compared. The check didn't have the cap on the spectrum, or our DFT code's relaxation, spectra and levels, so the errors with those are untested.", "properties": {"density": {"bar": "met", "least_change_taken_as_resolved": "10%"}, "Young's modulus": {"bar": "missed, with an error in a change of 20%, against a bar of 13% and 44% for predicting no change", "least_change_taken_as_resolved": "22%"}, "refractive index": {"bar": "missed, with an error in a change of 11%, against a bar of 3.5% and 22% for predicting no change", "least_change_taken_as_resolved": "13%"}, "mean bond length": {"bar": "missed, with an error in a change of 2.7% among films, against a bar of 2% and 22% for predicting no change", "least_change_taken_as_resolved": "4%"}, "mean coordination number": {"bar": "missed, with an error in a change of 13% (15% among films), against a bar of 10% and 69% for predicting no change", "least_change_taken_as_resolved": "17%"}}, "failed": {"Tauc gap, between like materials": "an error in a change of 29%, against a bar of 9% and 24% for predicting no change"}}, "density_g_per_cm3": {"mean": 5.619, "standard_error": 0.018, "cells": 6}, "youngs_modulus_gpa": null, "refractive_index": {"mean": 4.122, "standard_error": 0.037, "cells": 6}, "tauc_gap_ev": {"mean": 0.918, "standard_error": 0.019, "cells": 6}, "mean_coordination": {"mean": 2.567, "standard_error": 0.026, "cells": 6}, "mean_bond_length_angstrom": {"mean": 2.784, "standard_error": 0.009, "cells": 6}, "formation_energy_ev_per_atom": {"mean": -0.071, "standard_error": 0.003, "cells": 6}, "reuss_lower_bound_on_youngs_modulus_gpa": null, "neighbours": {"Sb": {"Sb": {"number": 0.028, "median_distance_angstrom": 2.946}, "Se": {"number": 1.486, "median_distance_angstrom": 2.649}, "Te": {"number": 1.778, "median_distance_angstrom": 2.897}}, "Se": {"Sb": {"number": 2.058, "median_distance_angstrom": 2.649}, "Te": {"number": 0.058, "median_distance_angstrom": 2.577}}, "Te": {"Sb": {"number": 1.684, "median_distance_angstrom": 2.897}, "Se": {"number": 0.039, "median_distance_angstrom": 2.577}, "Te": {"number": 0.465, "median_distance_angstrom": 2.803}}}, "spectrum": {"note": "Near and below the gap it includes the defect states that so fast a quench leaves. There one cell's transition can dominate, and so coarse a mesh can exaggerate it. Points that those lowest transitions dominate are left out.", "photon_energy_ev": [0.9, 1.4, 1.9, 2.4, 2.9, 3.4, 3.9], "epsilon_2": [1.438, 6.471, 14.58, 19.056, 19.479, 16.964, 13.931]}, "each_cells_hse06_gap_between_levels_at_gamma_ev": [1.066, 1.052, 1.114, null, null, 0.485], "hse06_shift_of_the_spectrum_ev": 0.29, "each_cells_refractive_index": [4.009, 4.183, 4.074, 4.112, 4.266, 4.084], "notes_on_the_results": {"why_null": "Values of youngs_modulus_gpa and reuss_lower_bound_on_youngs_modulus_gpa that aren't known to be sound are left out.", "remarks": ["1 of the 6 melts showed Bragg peaks at first, and ended amorphous only when cooled again, faster.", "Cell 1 gave no response to a field. As VASP had left it, its gap in r²SCAN is under 0.25 eV, which is too narrow for a finite field.", "Cell 2 gave no response to a field. As VASP had left it, its gap in r²SCAN is under 0.25 eV, which is too narrow for a finite field.", "Cell 3 gave no response to a field. The electrons didn't reach self-consistency.", "Cell 4 gave no response to a field. As VASP had left it, its gap in r²SCAN is under 0.25 eV, which is too narrow for a finite field.", "HSE06's highest filled and lowest empty levels at Γ may be a defect's.", "HSE06's shift is how much further apart it puts the six levels on each side of the gap, on average, than r²SCAN does.", "Tauc's line is fitted to the cells' mean r²SCAN spectrum of independent electrons, raised by HSE06's shift, where α is 100,000 to 400,000 cm⁻¹.", "The cells that have a spectrum have a mean density of 5.619 g/cm³.", "The index depends on the place and the shape of its cut. With a linear ramp from 0.2 eV below the cut to 0.2 eV above it, in place of the cap, it would be 4.187."]}, "run_times": ["melt and quench on a learned NEP in LAMMPS, and an anneal on PET-MAD-S 1.6, 6 runs (100 atoms): 1,086 to 1,460 s each on 4 vCPUs (Intel Xeon).", "r²SCAN+rVV10 relaxation in our DFT code, 6 runs (100 atoms): 132 to 391 s each on 8 vCPUs (AMD EPYC, Intel Xeon).", "r²SCAN optical spectrum and HSE06 levels in our DFT code, 6 runs (100 atoms): 135 to 324 s each on 16 vCPUs (AMD EPYC, Intel Xeon)."]}